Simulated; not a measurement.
{"formula": "Sc2Se", "space_group": "Cmcm", "property": "plasma frequency and Fermi velocity", "method": {"name": "r²SCAN", "program": "The DFT code and BoltzTraP2 26.3.1", "known_error": "In our tests on 28 metals, its plasma frequencies missed the measured ones by 13% in the median and were mostly too high, most of all in the magnets Fe and FeSn, at 1.7 and 2.6 times the measured."}, "notes": ["BoltzTraP2 interpolated the bands from 700 irreducible k-points. The sums over the Fermi surface are at 300 K, without spin–orbit coupling. The plasma frequency is Drude's, unscreened. All electrons are taken to have one mean free path λ, which isn't calculated. Correlations that make electrons heavier are left out."], "caution": "The crystal's structure or ground state is in some doubt; see the notes after the results.", "values": {"plasma_frequency_eV": 2.45, "rms_fermi_velocity_1e5_m_per_s": 2.67, "resistivity_times_mean_free_path_1e-16_ohm_m2": 23.6, "lowest_plasma_frequency_eV": 1.63, "highest_plasma_frequency_eV": 3.1, "resistivity_times_mean_free_path_along_best_axis_1e-16_ohm_m2": 16.0, "resistivity_times_mean_free_path_along_worst_axis_1e-16_ohm_m2": 43.9}, "structure": {"cell": {"a": 3.615, "b": 13.735, "c": 5.441}, "sites": [["Sc", "4c", 0, 0.0537, 0.25], ["Sc", "4c", 0, 0.3474, 0.25], ["Se", "4c", 0, 0.697, 0.25]], "relaxed_in": "r²SCAN", "starting_structure": "a calculated one from the Alexandria database"}, "ground_state": {"method": "r²SCAN", "program": "dft", "energy_above_hull_meV_per_atom": 59, "magnetic_order": "none"}, "notes_on_the_results": {"notes": ["The plasma frequency is 3.10 eV along b, 2.39 along a and 1.63 along c, with a root mean square of 2.45. On their own k-mesh, these sums have 0.72 states per eV and atom at the Fermi level.", "The resistivity times λ is 16.0 × 10⁻¹⁶ Ω m² along b, 23.9 along a and 43.9 along c, with a harmonic mean of 23.6.", "The remaining notes are on the crystal's structure and ground state.", "Another structure of this formula, one built by analogy with a form of Sc₂Te, in space group Pnma, lies 34 meV per atom below the crystal."]}, "run_times": {"this_property": ["r²SCAN single point with band energies (6 atoms, 360 k-points, bands at 108 k-points): 16 s on 4 vCPUs (AMD EPYC).", "r²SCAN single point with band energies, 4 runs (6 atoms, 360 k-points): from 8 s (bands at 700 k-points) to 12 s (bands at 320 k-points) on 16 vCPUs (AMD EPYC), summing to 42 s.", "BoltzTraP2, band interpolation and Boltzmann transport, 3 runs (6 atoms, 4 bands): from 3 s (108 irreducible k-points) to 6 s (700 irreducible k-points) on 4 vCPUs (AMD EPYC), summing to 12 s.", "Together these used 13 vCPU-minutes."]}}